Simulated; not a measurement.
{"formula": "C12H28N6NiO6", "space_group": "P-1", "property": "effective masses", "method": {"name": "r²SCAN+rVV10 without spin–orbit coupling or phonons, as the bare bands' conductivity masses, averaged over each edge's carriers at 300 K", "program": "The DFT code and BoltzTraP2 26.3.1"}, "notes": ["A carrier's mass is the harmonic mean over directions.", "The distance to the next band is the least at one k-point, among the states within 0.1 eV of the edge.", "A density-of-states mass is that of one band with both spins which would hold as many carriers.", "The moments are held in their order, which a real crystal may have lost at 300 K. Another order, even of nearly the same energy, can halve or double a heavy mass.", "Values are capped at 50 mₑ. A heavier mass is only rough, and the interpolation's noise can make it far too light.", "Coordinates of k are in the reciprocal axes of the conventional cell.", "The remaining notes are on the crystal's structure and ground state.", "Without a U, the gap in r²SCAN+rVV10 of a compound with moments on an open d shell can be several times too narrow.", "r²SCAN+rVV10 can choose the wrong magnetic order, or give one to a crystal that really has none."], "caution": "Some of these results are doubtful; see the notes after them.", "structure": {"cell": {"a": 7.087, "b": 7.847, "c": 8.232, "alpha": 94.35, "beta": 113.47, "gamma": 99.64}, "sites": [["N", "2i", 0.1335, 0.2607, 0.2011], ["N", "2i", 0.1951, 0.1209, 0.8948], ["N", "2i", 0.2383, 0.8835, 0.1556], ["H", "2i", 0.0648, 0.4894, 0.2964], ["H", "2i", 0.0778, 0.3988, 0.9869], ["H", "2i", 0.1074, 0.1539, 0.774], ["H", "2i", 0.1538, 0.6575, 0.8765], ["H", "2i", 0.1742, 0.8577, 0.6659], ["H", "2i", 0.1641, 0.6424, 0.5763], ["H", "2i", 0.1417, 0.0343, 0.4406], ["H", "2i", 0.2874, 0.0418, 0.8775], ["H", "2i", 0.3106, 0.498, 0.1791], ["H", "2i", 0.3666, 0.1661, 0.6238], ["H", "2i", 0.3966, 0.3694, 0.9414], ["H", "2i", 0.4035, 0.3828, 0.4351], ["H", "2i", 0.4133, 0.1744, 0.3446], ["H", "2i", 0.4703, 0.2451, 0.117], ["Ni", "1a", 0, 0, 0], ["C", "2i", 0.0122, 0.6495, 0.7539], ["C", "2i", 0.0744, 0.7256, 0.6141], ["C", "2i", 0.2144, 0.3721, 0.0956], ["C", "2i", 0.2323, 0.1685, 0.4993], ["C", "2i", 0.31, 0.2499, 0.3711], ["C", "2i", 0.3355, 0.2815, 0.0146], ["O", "2i", 0.1049, 0.2699, 0.5441], ["O", "2i", 0.2284, 0.8027, 0.2773], ["O", "2i", 0.3937, 0.8847, 0.1191]], "relaxed_in": "r²SCAN+rVV10", "starting_structure": "a measured one from the Crystallography Open Database"}, "values": {"electron_mass_mₑ": 8.4, "electron_masses_by_direction_mₑ": {"at 19° from the normal to the ac plane": 4.3, "at 19° from [101]": 9.8, "at 8° from [10−1]": "over 50"}, "electron_density_of_states_mass_mₑ": 6.7, "effective_density_of_conduction_states_at_300_K_per_cm3": 4.4e+20, "conduction_bottom_at": "zone-boundary point k = (0.5, −0.5, 0)", "distance_to_the_next_conduction_band_of_its_spin_eV": 0.06, "distance_to_the_conduction_bottom_of_the_other_spin_eV": 0.03, "hole_mass_mₑ": 4.8, "hole_masses_by_direction_mₑ": {"at 10° from a": 2.1, "along b": 6.7, "normal to the ab plane": "over 50"}, "hole_density_of_states_mass_mₑ": 3.4, "effective_density_of_valence_states_at_300_K_per_cm3": 1.6e+20, "valence_top_at": "zone-boundary point k = (0.5, 0, −0.5)", "distance_to_the_next_valence_band_of_its_spin_eV": 0.81, "distance_to_the_valence_top_of_the_other_spin_eV": 1.39}, "ground_state": {"method": "r²SCAN+rVV10", "program": "dft", "energy_above_hull_meV_per_atom": 266, "magnetic_order": "ferromagnetic", "kind_of_order_is_decided_in_this_method": false}, "notes_on_the_results": {"notes": ["Electrons, whose edge lies at the zone-boundary point k = (0.5, −0.5, 0): 4.26 mₑ at 19° from the normal to the ac plane, 9.85 at 19° from [101] and 50 at 8° from [10−1], with a harmonic mean of 8.42. Their density-of-states mass, that of one band with both spins which would hold as many carriers as all their valleys do, is 6.75 mₑ. At the edge's own wavevector, the next band of its spin lies 0.17 eV higher. Among the states within 0.1 eV of the edge, that vertical distance falls to about 0.06 eV. The other spin's edge lies about 0.03 eV higher.", "Holes, whose edge lies at the zone-boundary point k = (0.5, 0, −0.5): 2.15 mₑ at 10° from a, 6.74 along b and 100 normal to the ab plane, with a harmonic mean of 4.81. Their density-of-states mass, that of one band with both spins which would hold as many carriers as all their valleys do, is 3.38 mₑ. At the edge's own wavevector, the next band of its spin lies 1.06 eV lower. Among the states within 0.1 eV of the edge, that vertical distance falls to about 0.81 eV. The other spin's edge lies about 1.39 eV lower.", "HSE06 puts the conduction bottom at zone-boundary point k = (0, 0.5, −0.5), so the electrons' masses may differ from these.", "The gap of these bands, 1.80 eV, is well under HSE06's, 3.59, but HSE06 can overstate the gaps of such compounds, so either may be the nearer.", "The remaining notes are on the crystal's structure and ground state.", "The magnetic order is undecided, since the lowest states are too close to rank with confidence. The spins lie 7.1 Å or more apart and hardly couple, so they would be paramagnetic at all but the lowest temperatures.", "The gap depends on the order: in r²SCAN+rVV10 and on the same k-points, another state, with opposed spins and no net moment, has a gap that is 0.12 eV wider."], "on_the_method": {"known_error": "We have no test on magnets or on crystals of molecules or on bands as narrow as its electrons' and holes', whose masses depend strongly on the functional, and whose real carriers often hop as small polarons."}}, "run_times": {"this_property": ["r²SCAN+rVV10 single point with band energies, 4 runs (53 atoms, 120 k-points, spin-polarised): from 74 s (bands at 71 k-points) to 2.3 min (bands at 320 k-points) on 16 vCPUs (Intel Xeon), summing to 6.9 min.", "BoltzTraP2, band interpolation and Boltzmann transport (53 atoms, 6 bands, 330 irreducible k-points): 2 s on 4 vCPUs (AMD EPYC).", "Together these used 1.8 vCPU-hours."]}}